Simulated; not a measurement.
{"formula": "PbTe", "space_group": "Fm-3m", "property": "Seebeck coefficient against doping and temperature", "of": {"carriers": "holes"}, "method": {"name": "Boltzmann equation at a constant relaxation time, on r²SCAN's bands with spin–orbit coupling and without rVV10", "program": "The DFT code and BoltzTraP2 26.3.1", "known_error": "In our tests on six undoped semimetals at 300 K, it had the wrong sign in four, and missed the measured coefficients by 9 to 177 μV/K. In later tests with the DFT code on ScAs and WSi₂, whose bands overlap by over 1 eV, it had the right signs, and missed their small coefficients by up to 7 μV/K. In our tests on 18 doped crystals with gaps under 1 eV in r²SCAN, it missed 76 measured coefficients by 24 μV/K in the median, and nine in ten by under 100."}, "notes": ["BoltzTraP2 interpolated the bands from 254 k-points that symmetry leaves distinct, and misses further points near the edges by about 2 meV.", "The undoped values hang on the gap, and the coefficient above all on the assumption that electrons and holes have the same relaxation time.", "Each mass is that of one parabolic band with as many holes and the same conductivity or Seebeck coefficient. Those are of the holes alone, and count the undoped crystal's own among them.", "While one sign of carrier conducts, the coefficient depends on how the relaxation time changes with energy, and not on its length. The second set of values has scattering in proportion to the density of states, which in doped crystals missed measurements by more, nearly always falling short, and sometimes had the wrong sign.", "Doping only moves the Fermi level in the static crystal's bands, which is crude at 10²¹ per cm³. Phonon drag and polarons are left out, and whether the crystal can be so doped or so heated isn't calculated.", "The remaining notes are on the crystal's structure and ground state.", "The ground state's two gaps alone don't show whether spin–orbit coupling has inverted the bands.", "Without spin–orbit coupling, the gap in r²SCAN+rVV10 of a compound of Pb, Bi or Po can be far wider than the real one, as it is in PbTe and Bi₂Te₃.", "With spin–orbit coupling a gap in r²SCAN+rVV10 is usually too narrow, unless the bands are inverted, so it needn't be nearer the real one than the gap without."], "caution": "Some of these results are doubtful; see the notes after them.", "structure": {"cell": {"a": 6.491}, "sites": [["Pb", "4a", 0, 0, 0], ["Te", "4b", 0.5, 0.5, 0.5]], "relaxed_in": "r²SCAN+rVV10", "starting_structure": "a calculated one from the Materials Project"}, "values": {"net_doping_per_cm3": [1e+18, 1e+19, 1e+20, 1e+21], "seebeck_coefficient_microvolt_per_K": {"300 K": [241, 149, 143, 51], "600 K": [21, 243, 229, 102], "900 K": [7, 81, 269, 147]}, "seebeck_coefficient_with_scattering_by_density_of_states_microvolt_per_K": {"300 K": [135, 34, -35, 24], "600 K": [-81, 5, 9, 21], "900 K": [-72, -69, -3, 18]}, "conductivity_over_relaxation_time_1e18_per_ohm_m_s": {"300 K": [0.53, 3.6, 20, 140], "600 K": [2.0, 2.8, 17, 120], "900 K": [6.1, 6.0, 15, 110]}, "undoped_seebeck_coefficient_microvolt_per_K": {"300 K": -30, "600 K": -17, "900 K": -1}, "undoped_seebeck_coefficient_with_scattering_by_density_of_states_microvolt_per_K": {"300 K": -84, "600 K": -87, "900 K": -72}, "undoped_conductivity_over_relaxation_time_1e18_per_ohm_m_s": {"300 K": 0.25, "600 K": 2.0, "900 K": 6.1}, "undoped_carriers_of_each_sign_per_cm3": {"300 K": 2.1e+17, "600 K": 3.1e+18, "900 K": 1.4e+19}, "fermi_level_below_the_valence_band_top_eV": {"300 K": [-0.01, 0.06, 0.17, 0.31], "600 K": [-0.08, -0.02, 0.11, 0.29], "900 K": [-0.12, -0.09, 0.04, 0.26]}, "conductivity_mass_in_electron_masses": {"300 K": [0.058, 0.079, 0.14, 0.21], "600 K": [0.13, 0.13, 0.17, 0.23], "900 K": [0.19, 0.19, 0.2, 0.26]}, "seebeck_mass_in_electron_masses": {"300 K": [0.2, 0.28, 1.2, 1.7], "600 K": [0.75, 0.82, 1.3, 1.8], "900 K": [1.4, 1.4, 1.6, 2.0]}, "highest_power_factor_over_relaxation_time_1e10_W_per_m_K2_s": {"300 K": 65, "600 K": 140, "900 K": 240}, "doping_at_that_power_factor_per_cm3": {"300 K": 3e+20, "600 K": 5e+20, "900 K": 1e+21}, "seebeck_coefficient_at_that_power_factor_microvolt_per_K": {"300 K": 113, "600 K": 143, "900 K": 147}, "gap_of_these_bands_eV": 0.1}, "ground_state": {"method": "r²SCAN+rVV10", "program": "dft", "energy_above_hull_meV_per_atom": 0, "magnetic_order": "none"}, "notes_on_the_results": {"notes": ["The undoped crystal's own electrons and holes change the coefficient by 10 μV/K or more up to 10¹⁸ per cm³ at 300 K, up to 10¹⁹ at 600 K and up to 10²⁰ at 900 K, and the second set's often at heavier doping and lower temperature too. Those values hang on the gap, and on giving electrons and holes the same relaxation time. r²SCAN usually makes a gap too narrow. HSE06 gives these bands a gap of 0.19 eV.", "The bands have a gap of 0.10 eV, against a gap of 1.05 eV without spin–orbit coupling. A narrow gap or an overlap can change much with the method, and these results with it.", "Within 0.3 eV of their top, the valence bands have maxima at L (4 valleys) and at a point near k = (0.37, 0.37, 0) (12 valleys, 0.19 eV lower). Here k is in the reciprocal axes of the conventional cell. Valleys with a barrier of under 15 meV between them count as one.", "The highest power factor is sought among the dopings of 10¹⁷ to 10²¹ per cm³ that give the coefficient the carriers' own sign, and leave the Fermi level within 0.5 eV of the gap. At 900 K it is still rising at one of those limits.", "The remaining notes are on the crystal's structure and ground state.", "The crystal's relaxation moved far from the starting structure.", "The crystal's relaxation began in space group Pnma with 8 atoms in the primitive cell, and ended within 0.03 Å of the higher symmetry of space group Fm-3m."]}, "run_times": {"this_property": ["r²SCAN single point, 2 runs (2 atoms): 3 s (8×8×8 k-mesh) and 6 s (5×5×5 k-mesh) on 4 vCPUs (Intel Xeon).", "r²SCAN single point with band energies, 2 runs (2 atoms, 5×5×5 k-mesh): 3 s (bands at 47 k-points) and 6 s (bands at 13 k-points) on 4 vCPUs (Intel Xeon).", "r²SCAN+SOC single point with band energies, 4 runs (2 atoms, 5×5×5 k-mesh): from 6 s (bands at 77 k-points) to 10 s (bands at 29 k-points) on 4 vCPUs (AMD EPYC), summing to 28 s.", "BoltzTraP2, band interpolation and Boltzmann transport (2 atoms, 3 bands, 254 irreducible k-points): 11 s on 4 vCPUs (Intel Xeon).", "BoltzTraP2, band interpolation and search for valleys (2 atoms, 3 bands, 254 irreducible k-points): 12 s on 4 vCPUs (Intel Xeon).", "Together these used 4.6 vCPU-minutes."]}}